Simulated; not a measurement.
{"material": "amorphous SiO₂/largely crystalline HfO₂ with an oxide layer of 50% Lu and 50% V", "family": "dipole layers between amorphous silica and largely crystalline hafnia", "design": {"dopant": "V", "codopant": "Lu", "share": 50}, "added_cations_1e14_per_cm2": {"Lu": 3.63, "V": 3.63}, "method": "Learned potentials made this structure. NEP89 quenched the two films, and PET-MAD relaxed them, and then, with every mass set to 25 u, melted the middle of the stack at 5000 K, held it at 3200 K for 4.5 ps, cooled it to 1400 K in 9 ps and then to 100 K, and relaxed it. r²SCAN at 500 eV (PAW, Γ point, dipole correction) then relaxed it for up to 12 steps, towards 0.12 eV/Å. Atoms tagged 0 stayed where the potentials put them, and those tagged 2 moved as one body. The undoped stacks' and crystalline oxides' values were calculated beforehand in the DFT code, with the same PAW files. A threshold shift is the vacuum step of a blank, which is the same stack with a layer of HfO₂, less this stack's.", "check_against_measurements": "This method missed its check: for six elements, differences between mean shifts were 0.32 V off, where 0.25 was allowed and predicting no change gives 0.44. That supports a large change's direction, and not its size. The other quantities are unchecked. No measured shift was compared for Lu. No measured shift was compared for V.", "limits": "There is no silicon channel, gate metal or fixed charge, and the layer was put at the interface by hand. The potentials have no explicit long-range electrostatics. PET-MAD's energies favour large dipoles more than r²SCAN's do, so it probably exaggerates differences between layers. The slab's free faces can set its gap. The melt's height is fixed by an assumed volume for each oxide, which the added thickness mostly repeats.", "note": "This is one small glass. Its step scatters from glass to glass by 0.6 to 1.2 V, depending on the layer, so only the mean of many is a prediction. A state's shares are as the DFT code divides it among the atoms, and another division would give other shares.", "zero_of_the_shifts": "The blank only adds HfO₂ to HfO₂, which should shift nothing, yet its vacuum step lies 0.26 ± 0.05 V from that of the stack with no layer, for an unknown cause. So the zero of these shifts is unsure by about that much, and those from the blank were mostly more negative than the measured ones. This layer's mean shift is negative from the blank and positive from the stack with no layer, so the calculation doesn't show which way it moves a threshold.", "threshold_shift_of_all_cells_V": {"mean": -0.132, "standard_error": 0.076, "cells": 128, "mean_from_the_stack_with_no_layer": 0.132}, "r2SCAN": {"vacuum_step_hafnia_less_silica_eV": -1.009, "slab_gap_eV": 2.148, "highest_filled_state_shares": {"O": 0.95, "Si": 0.01, "Hf": 0.02, "V": 0.01, "Lu": 0.01}, "lowest_empty_state_shares": {"O": 0.28, "Si": 0.0, "Hf": 0.04, "V": 0.68, "Lu": 0.0}, "threshold_shift_V": -0.536, "largest_force_left_eV_per_angstrom": 0.113, "dopants": {"Lu": {"effective_coordination_number": 5.11, "oxygen_bond_angstrom": 2.194, "share_of_its_oxygens_on_Si": 0.72, "share_of_its_oxygens_on_Hf": 0.17}, "V": {"effective_coordination_number": 3.75, "oxygen_bond_angstrom": 1.721, "share_of_its_oxygens_on_Si": 0.18, "share_of_its_oxygens_on_Hf": 0.71}}, "Si_O_Si_bridges": 38, "oxygens_on_one_Si": 20, "O_O_bonds": 0}, "structure_from_the_learned_potentials": {"cell_angstrom": [10.5, 10.5, 30.0], "elements": "O Si Si Si O O O Si O O O O O O O Si O O Si Si O O Si O O Si O O Si O Si O Si O Si O O O Si O O O O O Si Si O O O Si O O O O Si O O Si O O O O O Si O Si O Si Si Si O O O O O Hf O Hf O O Hf Hf Hf Hf Hf O O O Hf O O O O Hf O Hf O O O O O O O O O O O O O Hf O Hf Hf O Hf Hf O O O O Hf Hf O O O Hf O O Hf O Hf Hf Hf O O O Hf O O O O Hf O O V O V O O V Lu Lu O O O O O O O O O O O O V Lu Lu O", "tags": "111010100110101011000100100011101000011111101111011010101000010100111010111121111111212121222221221212221222122122211111211122211122221122122121111111111111111111111111", "positions_angstrom": [[1.697, 8.116, 17.208], [6.391, 9.611, 10.566], [0.996, 5.699, 14.376], [6.634, 8.382, 7.674], [7.951, 9.907, 14.268], [3.826, 2.789, 8.989], [8.428, 1.615, 12.487], [9.465, 2.589, 8.442], [0.504, 2.255, 7.978], [6.842, 8.486, 11.693], [0.961, 8.413, 10.54], [0.215, 10.23, 7.936], [0.994, 7.304, 14.278], [9.564, 5.928, 6.255], [4.816, 9.839, 10.702], [0.152, 10.073, 6.3], [10.387, 3.488, 11.847], [7.072, 3.228, 11.006], [8.408, 1.641, 6.005], [4.251, 2.934, 7.45], [5.741, 6.997, 7.676], [2.605, 9.996, 11.989], [5.97, 5.375, 7.597], [7.142, 5.053, 6.533], [6.95, 5.853, 11.432], [5.689, 0.572, 6.267], [8.088, 7.968, 7.131], [10.138, 7.206, 8.565], [7.927, 1.891, 10.966], [1.35, 5.309, 12.842], [6.308, 4.589, 10.634], [8.391, 1.663, 7.64], [3.728, 3.083, 10.6], [6.766, 9.087, 9.116], [2.854, 0.858, 6.313], [1.548, 0.157, 5.641], [4.211, 0.313, 5.597], [1.167, 0.615, 10.164], [0.03, 7.142, 10.114], [2.977, 10.428, 15.892], [4.766, 4.283, 11.001], [7.11, 0.548, 10.665], [2.271, 3.663, 10.915], [4.683, 4.481, 7.15], [7.84, 7.156, 11.838], [1.181, 9.855, 11.251], [5.437, 6.341, 14.653], [9.169, 2.114, 9.957], [3.076, 2.492, 6.388], [7.052, 8.744, 17.16], [0.686, 5.698, 10.378], [6.43, 4.784, 9.033], [9.14, 7.304, 10.933], [9.149, 4.119, 8.046], [5.482, 5.506, 16.008], [2.651, 0.53, 7.923], [9.321, 1.701, 14.831], [9.586, 7.378, 7.032], [9.504, 0.503, 5.607], [8.792, 3.213, 5.606], [6.974, 1.133, 5.417], [4.012, 1.728, 11.481], [6.045, 9.573, 6.762], [4.086, 0.138, 11.924], [5.433, 1.809, 7.304], [8.686, 4.574, 6.552], [6.54, 1.835, 14.776], [1.632, 0.747, 15.722], [1.021, 4.54, 11.489], [1.196, 0.878, 8.557], [1.648, 1.601, 14.361], [10.424, 8.464, 6.134], [8.59, 5.435, 20.967], [4.681, 2.798, 20.908], [1.392, 2.651, 20.824], [8.854, 5.794, 16.527], [10.156, 1.35, 22.768], [2.956, 3.99, 20.498], [10.107, 2.365, 18.926], [6.151, 5.401, 20.018], [5.02, 6.909, 19.193], [9.978, 4.103, 19.974], [10.194, 9.129, 20.442], [6.804, 9.506, 20.488], [6.656, 5.128, 24.157], [9.359, 5.036, 18.268], [4.908, 9.08, 24.521], [1.377, 10.444, 20.613], [4.908, 7.712, 23.051], [1.835, 5.246, 17.745], [3.152, 3.878, 22.571], [6.656, 6.596, 22.762], [10.16, 3.878, 22.574], [10.156, 5.127, 24.16], [3.154, 1.349, 22.766], [8.654, 0.916, 18.495], [4.903, 3.831, 24.522], [1.409, 9.077, 24.523], [8.107, 3.028, 20.6], [10.155, 6.597, 22.766], [3.072, 2.938, 18.773], [1.408, 3.83, 24.533], [1.405, 1.02, 24.583], [8.406, 1.024, 24.582], [3.512, 5.743, 19.822], [8.402, 6.275, 24.58], [6.663, 3.876, 22.574], [4.907, 1.022, 24.575], [1.106, 5.176, 20.296], [4.907, 2.462, 23.05], [6.664, 9.126, 22.568], [1.459, 1.382, 19.123], [1.406, 7.712, 23.048], [1.405, 6.274, 24.581], [8.407, 7.714, 23.049], [1.753, 6.761, 19.058], [4.963, 0.037, 20.752], [8.383, 8.157, 20.959], [4.9, 10.302, 13.288], [1.483, 7.909, 20.903], [10.156, 10.374, 24.154], [3.214, 9.452, 20.487], [8.702, 0.06, 20.356], [3.353, 8.1, 19.009], [3.158, 6.598, 22.766], [6.658, 10.377, 24.153], [10.158, 9.126, 22.567], [6.488, 8.41, 18.678], [4.889, 1.548, 19.29], [5.094, 8.015, 20.945], [1.405, 2.465, 23.057], [8.408, 2.466, 23.055], [3.155, 10.373, 24.153], [8.411, 3.832, 24.532], [6.042, 3.361, 18.616], [8.307, 9.746, 17.348], [3.155, 5.126, 24.158], [6.66, 1.348, 22.763], [9.825, 7.694, 16.253], [4.908, 6.274, 24.583], [8.41, 9.08, 24.524], [2.614, 3.815, 16.75], [3.155, 9.125, 22.566], [3.25, 0.382, 18.956], [6.314, 3.013, 17.043], [7.438, 7.385, 16.328], [0.229, 8.781, 17.249], [2.081, 4.788, 15.163], [5.125, 1.693, 17.09], [7.93, 1.122, 14.162], [10.04, 8.715, 14.166], [4.838, 0.429, 15.354], [8.251, 7.303, 13.4], [10.381, 7.824, 18.855], [10.041, 5.23, 15.073], [6.988, 4.747, 16.267], [6.7, 0.636, 19.092], [1.573, 1.914, 16.931], [0.079, 10.128, 12.427], [0.07, 10.344, 18.446], [7.831, 2.266, 17.146], [4.624, 4.083, 16.187], [0.405, 10.084, 15.788], [5.917, 9.308, 16.118], [7.234, 4.514, 20.927], [6.429, 8.137, 14.3], [0.111, 1.829, 13.028], [5.058, 6.357, 17.302]]}, "structure_after_r2SCAN": {"cell_angstrom": [10.5, 10.5, 30.0], "elements": "O Si Si Si O O O Si O O O O O O O Si O O Si Si O O Si O O Si O O Si O Si O Si O Si O O O Si O O O O O Si Si O O O Si O O O O Si O O Si O O O O O Si O Si O Si Si Si O O O O O Hf O Hf O O Hf Hf Hf Hf Hf O O O Hf O O O O Hf O Hf O O O O O O O O O O O O O Hf O Hf Hf O Hf Hf O O O O Hf Hf O O O Hf O O Hf O Hf Hf Hf O O O Hf O O O O Hf O O V O V O O V Lu Lu O O O O O O O O O O O O V Lu Lu O", "tags": "111010100110101011000100100011101000011111101111011010101000010100111010111121111111212121222221221212221222122122211111211122211122221122122121111111111111111111111111", "positions_angstrom": [[1.795, 8.821, 17.127], [6.399, 9.708, 10.524], [0.983, 6.091, 14.265], [6.634, 8.382, 7.674], [8.095, 10.307, 14.284], [3.826, 2.789, 8.989], [8.51, 1.73, 12.422], [9.465, 2.589, 8.442], [0.504, 2.255, 7.978], [6.858, 8.622, 11.671], [0.922, 8.572, 10.524], [0.215, 10.23, 7.936], [1.001, 7.672, 13.977], [9.564, 5.928, 6.255], [4.831, 9.954, 10.691], [0.152, 10.073, 6.3], [10.318, 3.727, 11.649], [7.093, 3.32, 11.018], [8.408, 1.641, 6.005], [4.251, 2.934, 7.45], [5.741, 6.997, 7.676], [2.663, 10.071, 12.002], [5.97, 5.375, 7.597], [7.142, 5.053, 6.533], [6.955, 5.966, 11.442], [5.689, 0.572, 6.267], [8.088, 7.968, 7.131], [10.138, 7.206, 8.565], [7.935, 1.978, 10.937], [1.307, 5.405, 12.833], [6.326, 4.682, 10.646], [8.391, 1.663, 7.64], [3.736, 3.171, 10.588], [6.766, 9.087, 9.116], [2.854, 0.858, 6.313], [1.548, 0.157, 5.641], [4.211, 0.313, 5.597], [1.223, 0.71, 10.165], [0.04, 7.264, 10.111], [3.039, 11.038, 15.896], [4.775, 4.371, 10.984], [7.119, 0.641, 10.616], [2.279, 3.746, 10.936], [4.683, 4.481, 7.15], [7.849, 7.278, 11.879], [1.23, 9.975, 11.269], [5.456, 6.957, 14.577], [9.193, 2.126, 9.949], [3.076, 2.492, 6.388], [7.168, 9.407, 17.06], [0.859, 5.903, 10.342], [6.43, 4.784, 9.033], [9.155, 7.335, 10.953], [9.149, 4.119, 8.046], [5.535, 6.174, 15.952], [2.651, 0.53, 7.923], [9.44, 2.218, 14.713], [9.586, 7.378, 7.032], [9.504, 0.503, 5.607], [8.792, 3.213, 5.606], [6.974, 1.133, 5.417], [4.021, 1.837, 11.498], [6.045, 9.573, 6.762], [4.126, 0.254, 11.924], [5.433, 1.809, 7.304], [8.686, 4.574, 6.552], [6.619, 2.283, 14.593], [1.695, 1.345, 15.65], [1.045, 4.711, 11.428], [1.196, 0.878, 8.557], [1.737, 2.073, 14.216], [10.424, 8.464, 6.134], [8.721, 6.252, 20.876], [4.79, 3.611, 20.811], [1.453, 3.478, 20.728], [8.914, 6.406, 16.479], [10.266, 2.218, 22.679], [3.062, 4.772, 20.406], [10.188, 3.093, 18.842], [6.298, 6.182, 19.868], [5.118, 7.692, 19.095], [10.118, 4.831, 19.942], [10.303, 9.922, 20.346], [6.91, 10.297, 20.381], [6.766, 5.997, 24.067], [9.461, 5.738, 18.234], [5.017, 9.949, 24.432], [1.472, 11.253, 20.544], [5.018, 8.581, 22.961], [2.015, 5.956, 17.72], [3.262, 4.747, 22.481], [6.766, 7.465, 22.673], [10.269, 4.746, 22.484], [10.266, 5.996, 24.07], [3.264, 2.218, 22.676], [8.763, 1.634, 18.344], [5.013, 4.7, 24.432], [1.519, 9.946, 24.433], [8.222, 3.828, 20.568], [10.265, 7.466, 22.677], [3.165, 3.651, 18.709], [1.518, 4.699, 24.444], [1.515, 1.889, 24.494], [8.516, 1.892, 24.493], [3.634, 6.542, 19.817], [8.512, 7.144, 24.491], [6.773, 4.745, 22.484], [5.017, 1.89, 24.486], [1.204, 5.979, 20.235], [5.016, 3.331, 22.96], [6.773, 9.994, 22.478], [1.541, 2.123, 19.043], [1.515, 8.581, 22.958], [1.515, 7.142, 24.491], [8.517, 8.583, 22.959], [1.873, 7.505, 18.993], [5.074, 0.84, 20.672], [8.492, 8.97, 20.875], [4.985, 10.482, 13.286], [1.609, 8.731, 20.812], [10.266, 11.243, 24.064], [3.322, 10.221, 20.387], [8.806, 0.843, 20.223], [3.459, 8.868, 18.903], [3.268, 7.466, 22.677], [6.768, 11.246, 24.063], [10.268, 9.995, 22.477], [6.597, 9.148, 18.592], [4.986, 2.303, 19.215], [5.193, 8.826, 20.848], [1.515, 3.334, 22.968], [8.518, 3.335, 22.966], [3.265, 11.242, 24.063], [8.521, 4.7, 24.442], [6.145, 4.068, 18.514], [8.426, 10.416, 17.241], [3.265, 5.995, 24.068], [6.77, 2.217, 22.673], [9.968, 8.234, 16.216], [5.018, 7.143, 24.494], [8.519, 9.949, 24.434], [2.721, 4.474, 16.722], [3.265, 9.994, 22.476], [3.348, 1.13, 18.88], [6.38, 3.69, 16.943], [7.529, 8.01, 16.298], [0.306, 9.43, 17.185], [2.126, 5.363, 15.141], [5.182, 2.373, 16.981], [8.049, 1.529, 14.148], [10.052, 9.086, 14.152], [4.888, 1.016, 15.289], [8.239, 7.602, 13.419], [10.478, 8.553, 18.799], [10.058, 5.724, 15.042], [7.034, 5.41, 16.201], [6.807, 1.392, 18.973], [1.646, 2.565, 16.812], [0.147, 10.36, 12.415], [0.183, 11.051, 18.351], [7.911, 2.955, 16.98], [4.696, 4.743, 16.118], [0.474, 10.671, 15.712], [6.006, 9.944, 16.044], [7.367, 5.339, 20.829], [6.422, 8.738, 14.156], [0.197, 2.095, 12.856], [5.113, 7.033, 17.241]]}, "run_times": ["melt and quench of 2 cells with the learned potential PET-MAD, 64 runs (168 atoms): 2,407 to 5,410 s each on 4 vCPUs (AMD EPYC, Intel Xeon).", "r²SCAN relaxation, 128 runs (168 atoms): 108 to 1,601 s each on 16 vCPUs (AMD EPYC, Intel Xeon).", "HSE06 single point, 4 runs (168 atoms): 664 to 1,218 s each on 16 vCPUs (AMD EPYC, Intel Xeon)."]}